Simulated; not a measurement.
{"material": "amorphous Ca₀.₈Sc₀.₂O₁.₁ on GaN", "family": "amorphous insulators on GaN and silicon carbide", "design": {"channel": "GaN", "host": "Ca", "guest": "Sc", "share": 0.2, "nitrogen": 0}, "what": "one cell of amorphous Ca₀.₈Sc₀.₂O₁.₁", "formula": "Ca40Sc10O55", "method": "Quenched from the melt with the learned potential PET-MAD, which also gave the vibrations, and relaxed with its cell in r²SCAN (our DFT code). The gap with vibrations is from one snapshot, so its difference from the gap at rest is noisy. A gap is at Γ. It passes over one filled level for every 20 anions, and up to as many empty ones that are spread over fewer than ten atoms. Our DFT code is version 0.2.0, and VASP is version 6.6.1, in our patched build r10. PET-MAD gives forces in two ways, as the gradient of its energy and by a quicker direct prediction, which needn't agree with it. This cell was quenched with the gradient, and the glasses in the method's own check against measurements with the direct forces. The optical permittivity is from r²SCAN in VASP.", "check_against_measurements": {"summary": "Barriers for holes were compared with 18 photoemission values from three groups, mostly of simple oxides on GaN. A change of insulator within one group's values was 0.63 eV off, against 1.03 eV for predicting no change, but among the metal oxides alone it was hardly better than predicting no change. Barriers for electrons failed the same check (1.6 eV off, no better than no change), and oxynitrides, the interface's own dipole and the other properties are unchecked.", "properties": {"barrier for holes": {"bar": "missed, with an error in a change of 0.63 eV, where 0.5 was allowed and predicting no change gives 1.03", "least_change_taken_as_resolved": "0.65 eV"}}, "failed": {"barrier for electrons": "an error in a change of 1.63 eV, against a bar of 0.50 and 1.60 for predicting no change"}}, "known_limit": "Against 12 measured cases on GaN and SiC, ten of this method's conduction edges were within about 0.8 eV, as often high as low. MgO's was about 3 eV too low, and that of an oxide of Al and Ti 1.5 eV too high. So a change in the barrier for electrons between insulators was no better than predicting none.", "caveats": ["By our own rule, a cell is partly crystallised if its cations' strongest Bragg peak is over half a perfect crystal's. Glassy ones have 0.15 to 0.4 of it, and some lie between.", "The hybrid's gaps of these glasses can miss those of real films by about 2 eV either way. Silica's is 9.9 eV against a measured 8.9 (Afanas'ev and Stesmans, 2000), and MgO's barriers on GaN are 2.3 eV for holes and 0.1 for electrons, against a measured 1.2 and 2.8 (Supardan and colleagues, 2019)."], "quench_ps": 13.8, "partly_crystallised": false, "density_g_cm3": 3.086, "optical_permittivity_zz": 3.464, "gap_ev": {"r2scan": 3.688, "hse06": 4.658, "dielectric_dependent_pbe0": 5.733, "dielectric_dependent_pbe0_with_vibrations": 5.422}, "cations": {"Ca": {"anions_around": 5.45, "median_bond_angstrom": 2.359}, "Sc": {"anions_around": 5.4, "median_bond_angstrom": 2.086}}, "largest_force_left_ev_angstrom": 0.045, "structure_from_learned_potential": {"lattice_angstrom": [[11.701, 0.0, 0.0], [0.0, 11.701, 0.0], [0.0, 0.0, 11.701]], "sites_fractional": [["O", 0.2961, 0.1387, 0.7848], ["Ca", 0.3137, 0.583, 0.5658], ["Ca", 0.3984, 0.2453, 0.9195], ["Ca", 0.2161, 0.0197, 0.3582], ["Ca", 0.1412, 0.6846, 0.3323], ["Ca", 0.1312, 0.4185, 0.6694], ["O", 0.7342, 0.966, 0.786], ["O", 0.3114, 0.1167, 0.5096], ["O", 0.6312, 0.7066, 0.8209], ["O", 0.4465, 0.9408, 0.3597], ["O", 0.5963, 0.136, 0.2974], ["O", 0.0731, 0.4742, 0.2162], ["Ca", 0.0573, 0.609, 0.8394], ["Ca", 0.5783, 0.874, 0.7062], ["O", 0.5664, 0.7167, 0.3415], ["Ca", 0.5937, 0.0406, 0.9106], ["Ca", 0.2685, 0.7255, 0.0724], ["Ca", 0.2137, 0.2011, 0.1422], ["Ca", 0.5011, 0.519, 0.3487], ["Ca", 0.9635, 0.1664, 0.4263], ["O", 0.5317, 0.17, 0.0425], ["O", 0.2081, 0.9208, 0.701], ["O", 0.0437, 0.2584, 0.0626], ["O", 0.4153, 0.6379, 0.9348], ["O", 0.532, 0.0034, 0.5696], ["Ca", 0.5286, 0.7895, 0.9683], ["Ca", 0.677, 0.2749, 0.93], ["O", 0.7184, 0.7778, 0.574], ["O", 0.9447, 0.5241, 0.7025], ["Ca", 0.6287, 0.8887, 0.4409], ["O", 0.1059, 0.2892, 0.4921], ["O", 0.4313, 0.7499, 0.6337], ["Ca", 0.767, 0.4755, 0.1464], ["Sc", 0.2819, 0.2938, 0.4598], ["O", 0.0006, 0.7623, 0.6879], ["Ca", 0.4783, 0.2848, 0.1964], ["O", 0.3096, 0.3661, 0.6052], ["Ca", 0.2621, 0.4762, 0.1931], ["Ca", 0.4427, 0.1472, 0.66], ["O", 0.8047, 0.6529, 0.1984], ["O", 0.7615, 0.8959, 0.3082], ["Sc", 0.4098, 0.7804, 0.303], ["O", 0.8236, 0.2884, 0.7849], ["Ca", 0.2898, 0.4838, 0.8994], ["Ca", 0.0962, 0.8496, 0.5461], ["O", 0.0975, 0.8003, 0.1811], ["O", 0.6617, 0.486, 0.7237], ["O", 0.6673, 0.4642, 0.9807], ["O", 0.3216, 0.6392, 0.2613], ["Ca", 0.794, 0.6887, 0.3916], ["Sc", 0.0653, 0.8702, 0.8147], ["O", 0.6347, 0.3905, 0.2788], ["O", 0.7993, 0.2373, 0.5157], ["O", 0.4449, 0.9227, 0.8513], ["Sc", 0.9775, 0.626, 0.5645], ["Ca", 0.3245, 0.7424, 0.7903], ["Sc", 0.937, 0.1587, 0.1478], ["Ca", 0.5969, 0.6403, 0.6209], ["Ca", 0.9646, 0.6826, 0.0895], ["Sc", 0.6872, 0.2583, 0.3796], ["O", 0.2766, 0.0518, 0.0316], ["O", 0.5402, 0.2427, 0.5], ["Ca", 0.5089, 0.3818, 0.6465], ["O", 0.9773, 0.7489, 0.4288], ["O", 0.3524, 0.1447, 0.2749], ["O", 0.2485, 0.8216, 0.42], ["O", 0.9159, 0.9861, 0.1276], ["Sc", 0.0605, 0.4311, 0.0383], ["O", 0.9438, 0.7873, 0.9152], ["O", 0.0962, 0.3937, 0.8638], ["Ca", 0.9549, 0.903, 0.2973], ["Ca", 0.0175, 0.4329, 0.3877], ["Ca", 0.3603, 0.9031, 0.5526], ["Ca", 0.1642, 0.1068, 0.6383], ["O", 0.4892, 0.5242, 0.5281], ["O", 0.8371, 0.2083, 0.2773], ["O", 0.916, 0.5087, 0.009], ["Sc", 0.2878, 0.9929, 0.8693], ["O", 0.0267, 0.0266, 0.8656], ["O", 0.2222, 0.5875, 0.7406], ["O", 0.4303, 0.8241, 0.1388], ["O", 0.1981, 0.8392, 0.9209], ["O", 0.1204, 0.5578, 0.5003], ["Ca", 0.1013, 0.9544, 0.0681], ["Ca", 0.7226, 0.0526, 0.1804], ["Ca", 0.7339, 0.141, 0.6809], ["Ca", 0.8095, 0.4045, 0.6142], ["O", 0.8676, 0.5271, 0.4723], ["O", 0.0783, 0.0955, 0.246], ["O", 0.1581, 0.5778, 0.0155], ["O", 0.3177, 0.3472, 0.0638], ["O", 0.0617, 0.0212, 0.491], ["O", 0.4552, 0.411, 0.8347], ["Ca", 0.8199, 0.4758, 0.849], ["Ca", 0.4391, 0.0184, 0.1476], ["O", 0.3506, 0.3848, 0.3329], ["O", 0.8145, 0.1601, 0.0136], ["Ca", 0.6704, 0.7836, 0.186], ["Ca", 0.8095, 0.7817, 0.7506], ["Ca", 0.8437, 0.9646, 0.9529], ["Ca", 0.9757, 0.2207, 0.8841], ["Sc", 0.5612, 0.5389, 0.8707], ["Sc", 0.4697, 0.1061, 0.4099], ["O", 0.6551, 0.9213, 0.0501], ["O", 0.5768, 0.1868, 0.7855]]}, "structure_after_r2scan": {"lattice_angstrom": [[11.252, 0.432, 0.099], [0.432, 12.02, 0.208], [0.099, 0.208, 11.687]], "sites_fractional": [["O", 0.2514, 0.1462, 0.7835], ["Ca", 0.317, 0.6243, 0.564], ["Ca", 0.3446, 0.2543, 0.9183], ["Ca", 0.2128, 0.0224, 0.3586], ["Ca", 0.1434, 0.6948, 0.3452], ["Ca", 0.1583, 0.4276, 0.6781], ["O", 0.7409, 0.9626, 0.7821], ["O", 0.3043, 0.1056, 0.51], ["O", 0.6334, 0.7041, 0.8215], ["O", 0.4325, 0.9372, 0.3558], ["O", 0.585, 0.1357, 0.2879], ["O", 0.0615, 0.4479, 0.213], ["Ca", 0.0554, 0.6105, 0.8436], ["Ca", 0.5868, 0.8775, 0.7012], ["O", 0.5692, 0.7129, 0.3505], ["Ca", 0.5916, 0.0537, 0.9027], ["Ca", 0.276, 0.7238, 0.0791], ["Ca", 0.1912, 0.2073, 0.1544], ["Ca", 0.4948, 0.516, 0.3545], ["Ca", 0.9597, 0.1799, 0.4032], ["O", 0.4978, 0.1758, 0.0304], ["O", 0.2007, 0.9199, 0.7017], ["O", 0.0217, 0.263, 0.0467], ["O", 0.4268, 0.6432, 0.9437], ["O", 0.5316, 0.0016, 0.56], ["Ca", 0.5275, 0.801, 0.962], ["Ca", 0.631, 0.2855, 0.9359], ["O", 0.7297, 0.7672, 0.5789], ["O", 0.9577, 0.5218, 0.7083], ["Ca", 0.625, 0.8728, 0.444], ["O", 0.1115, 0.2835, 0.4863], ["O", 0.4437, 0.7582, 0.6333], ["Ca", 0.782, 0.4719, 0.1467], ["Sc", 0.3063, 0.2884, 0.4642], ["O", 0.0071, 0.7562, 0.6961], ["Ca", 0.4602, 0.2821, 0.1966], ["O", 0.324, 0.3282, 0.625], ["Ca", 0.2517, 0.4865, 0.1991], ["Ca", 0.432, 0.1475, 0.6593], ["O", 0.8041, 0.6463, 0.1939], ["O", 0.7526, 0.8854, 0.3019], ["Sc", 0.4069, 0.7796, 0.3086], ["O", 0.8967, 0.2664, 0.75], ["Ca", 0.3059, 0.5017, 0.9114], ["Ca", 0.0801, 0.8585, 0.5529], ["O", 0.0975, 0.7991, 0.1877], ["O", 0.6782, 0.4743, 0.7308], ["O", 0.6871, 0.4561, 0.9827], ["O", 0.3276, 0.6389, 0.2689], ["Ca", 0.7978, 0.6853, 0.3835], ["Sc", 0.07, 0.8657, 0.8224], ["O", 0.6269, 0.3894, 0.2719], ["O", 0.7861, 0.2451, 0.5066], ["O", 0.4433, 0.9406, 0.8397], ["Sc", 0.9762, 0.6302, 0.5719], ["Ca", 0.3348, 0.7469, 0.793], ["Sc", 0.9121, 0.1588, 0.1246], ["Ca", 0.6095, 0.6327, 0.6218], ["Ca", 0.9718, 0.6789, 0.0895], ["Sc", 0.6725, 0.2544, 0.37], ["O", 0.2618, 0.0656, 0.026], ["O", 0.5039, 0.2403, 0.48], ["Ca", 0.5145, 0.3773, 0.6619], ["O", 0.9743, 0.7556, 0.4354], ["O", 0.3379, 0.149, 0.2767], ["O", 0.2499, 0.8103, 0.4384], ["O", 0.9079, 0.9889, 0.1249], ["Sc", 0.0782, 0.4243, 0.0355], ["O", 0.9464, 0.7882, 0.9211], ["O", 0.1431, 0.3882, 0.8695], ["Ca", 0.9481, 0.9109, 0.2997], ["Ca", 0.0398, 0.4409, 0.3982], ["Ca", 0.3535, 0.9104, 0.5584], ["Ca", 0.1409, 0.1245, 0.6169], ["O", 0.4865, 0.5242, 0.5401], ["O", 0.8197, 0.1996, 0.2643], ["O", 0.9344, 0.5183, 0.9895], ["Sc", 0.2696, 0.9993, 0.8661], ["O", 0.0383, 0.0167, 0.8828], ["O", 0.2396, 0.5962, 0.746], ["O", 0.4312, 0.8243, 0.1421], ["O", 0.2108, 0.8398, 0.9276], ["O", 0.1317, 0.5626, 0.5068], ["Ca", 0.1021, 0.9555, 0.0758], ["Ca", 0.7112, 0.0429, 0.1765], ["Ca", 0.7642, 0.1423, 0.6849], ["Ca", 0.8306, 0.3971, 0.6076], ["O", 0.8766, 0.5318, 0.4768], ["O", 0.0669, 0.0918, 0.238], ["O", 0.1627, 0.5829, 0.0295], ["O", 0.2861, 0.3544, 0.0733], ["O", 0.046, 0.0267, 0.4827], ["O", 0.4731, 0.4089, 0.8589], ["Ca", 0.8482, 0.434, 0.8503], ["Ca", 0.4294, 0.0213, 0.1399], ["O", 0.3455, 0.3915, 0.3358], ["O", 0.7762, 0.1512, 0.0062], ["Ca", 0.6605, 0.7825, 0.183], ["Ca", 0.8134, 0.7728, 0.7646], ["Ca", 0.8429, 0.9675, 0.9504], ["Ca", 0.0496, 0.2099, 0.8655], ["Sc", 0.58, 0.5416, 0.8759], ["Sc", 0.4667, 0.0939, 0.4074], ["O", 0.6413, 0.9256, 0.0462], ["O", 0.5853, 0.197, 0.7655]]}, "run_times": ["r²SCAN and HSE06 on the channel's crystal in our DFT code (4 atoms): 11 s on 16 vCPUs (Intel Xeon).", "melt and quench of the insulator on the channel with PET-MAD, 10 runs (303 atoms): 678 to 3,423 s each on 16 vCPUs (AMD EPYC, Intel Xeon).", "r²SCAN relaxation of the stack in our DFT code, 10 runs (393 atoms): 610 to 967 s each on 16 vCPUs (AMD EPYC, Intel Xeon).", "melt, quench and vibrations of the glass with PET-MAD, on its energy's gradient, 6 runs (105 atoms): 3,314 to 3,418 s each on 4 vCPUs (AMD EPYC).", "r²SCAN relaxation of the glass in our DFT code, 6 runs (105 atoms): 95 to 389 s each on 16 vCPUs (AMD EPYC, Intel Xeon).", "levels of the glass in our DFT code, once with HSE06 and twice with dielectric-dependent PBE0, 6 runs (105 atoms): 252 to 461 s each on 16 vCPUs (AMD EPYC)."]}